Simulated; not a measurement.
{"formula": "SrV0.25Nb0.75O3", "space_group": "Pm-3m", "property": "random alloy", "of": {"alloy": "SrV1-xNbxO3", "x": 0.75}, "method": {"name": "r²SCAN+U (U = 1 eV on V) on a special quasirandom cell of 80 atoms, at 0 K and without the entropy of mixing", "program": "The DFT code, and icet 4.0 for the arrangement", "known_error": "We have no test on such alloys, and in our tests on eight alloys of two metals, the mixing energy missed the measured or fitted one by 17 meV per atom on average, and by 48 in Cu–Au."}, "notes": ["In our tests two codes' mixing energies differed by up to 1.3 meV per atom, which here would be 0.03 eV in the interaction parameter.", "r²SCAN+U can choose the wrong magnetic order for an end member, or give one to a crystal that really has none.", "The cell holds only 4 V atoms, so it is a rough stand-in for a random alloy.", "The distances are means over each shared site's 6 nearest atoms.", "The formation energy is relative to fcc Sr (ferromagnetic in r²SCAN, unlike the real metal; the moments lower that metal by about 8 meV per Sr atom), bcc Nb, V's fitted energy and O₂'s fitted energy."], "caution": "Some of these results are doubtful; see the notes after them.", "values": {"mixing_energy_meV_per_atom": -65.7, "interaction_parameter_eV_per_shared_site": -1.752, "formation_energy_eV_per_atom": -3.185, "net_spin_moment_μB_per_atom": 0.12, "mean_sizes_of_spin_moments_in_atomic_spheres_μB": {"V": 1.8}, "density_g_per_cm3": 5.63, "volume_Å3_per_atom": 12.87, "volume_above_vegards_law_percent": 1.4, "mean_nearest_neighbour_distances_Å": {"V–O": 2.05, "Nb–O": 2.01}}, "structure": {"cell": {"a": 4.007}, "sites": [["Sr", "1a", 0, 0, 0], [{"V": 0.25, "Nb": 0.75}, "1b", 0.5, 0.5, 0.5], ["O", "3c", 0, 0.5, 0.5]], "relaxed_in": "r²SCAN+U", "starting_structure": "one between the relaxed SrVO3 and SrNbO3, both begun in the structure of SrVO3, which is a measured one from the Crystallography Open Database"}, "ground_state": {"method": "r²SCAN+U", "program": "dft", "energy_above_hull_meV_per_atom": 0}, "notes_on_the_results": {"notes": ["By a learned potential, SrVO3 would distort in this structure and gain 10 meV per atom. Its energy and volume leave that out, while the alloy's cell was free to distort, so the mixing energy may be too low, and the departure from Vegard's law may be the distortion's.", "By a learned potential, SrNbO3 would distort in this structure and gain 7 meV per atom. Its energy and volume leave that out, while the alloy's cell was free to distort, so the mixing energy may be too low, and the departure from Vegard's law may be the distortion's.", "Among measured and predicted phases the hull is of SrNbO3 (Pnma) and Sr2NbVO6 (P2_1/c), and lies 61 meV per atom below the end members in this structure, from which the mixing energy is taken. The alloy lies below that hull.", "The mixing energy takes the end members on the cell's own k-points, and would be −67.1 meV per atom with them on their usual meshes. In our tests on small cells of metals, the k-points left errors of up to 4 meV per atom in the mixing energy.", "The cell's spins were started in the ferromagnetic order that was found for SrVO3, with its ions' orbitals filled as in the end members. No other start was tried, so a lower state may exist, and a real alloy's spins may be disordered. The mixing energy is taken from each end member's own lowest state, which for SrNbO3 has no moments.", "The cell comes out as a metal with its U, which suits insulators: a U favours moments, and an order of charges or orbitals that would open a gap can be missed.", "A U can give moments to a compound with one d electron that really has none, as it does the metal SrVO₃, and VO₂, whose ions really pair. An end member here has similarly small moments, so the alloy's values may share that doubt.", "The structure is the supercell's average, in SrVO3's symmetry, and the atoms lie up to 0.29 Å from its sites. A learned potential took the relaxation's first steps, and DFT finished it."]}, "run_times": {"this_property": ["r²SCAN+U single point, 17 runs: from 3 s (5 atoms, 500 k-points, light settings) to 40 s (10 atoms, 810 k-points, spin-polarised) on 4 vCPUs, summing to 2.8 min.", "r²SCAN+U single point, 2 runs (20 atoms, spin-polarised): 10 s (256 k-points, light settings) and 18 s (512 k-points) on 16 vCPUs (AMD EPYC).", "r²SCAN+U search for the lowest filling of the orbitals, 3 runs (spin-polarised, light settings): from 1 s (5 atoms, 54 k-points) to 7.2 min (10 atoms, 32 k-points) on 4 vCPUs (Intel Xeon), summing to 7.5 min.", "r²SCAN+U relaxation, 2 runs (spin-polarised, 5 steps): 9 s (5 atoms, 686 k-points) and 21 s (10 atoms, 384 k-points) on 4 vCPUs (Intel Xeon 6975P-C).", "r²SCAN+U relaxation, 2 runs (spin-polarised): 29 s (10 atoms, 384 k-points, 5 steps) and 33 s (20 atoms, 512 k-points, 6 steps) on 16 vCPUs.", "r²SCAN+U single point, 5 runs (spin-polarised): from 4 s (5 atoms, 500 k-points, light settings) to 33 s (10 atoms, 72 k-points) on 4 vCPUs (Intel Xeon), summing to 92 s.", "r²SCAN+U relaxation (20 atoms, 196 k-points, spin-polarised, 6 steps): 50 s on 16 vCPUs (AMD EPYC).", "r²SCAN+U single point with band energies, 2 runs (5 atoms, 2,048 k-points, spin-polarised): 7 s (bands at 4 k-points) and 15 s (bands at 140 k-points) on 4 vCPUs (Intel Xeon).", "The learned potential PET-MAD, first guess at the structure, which DFT may not use (5 atoms): 14 s on 4 vCPUs (AMD EPYC).", "r²SCAN single point, 13 runs: from 5 s (5 atoms, 500 k-points, spin-polarised, light settings) to 10 s (10 atoms, 250 k-points, spin-polarised, light settings) on 4 vCPUs (AMD EPYC), summing to 88 s.", "r²SCAN relaxation (5 atoms, 9×9×9 k-mesh, 5 steps): 6 s on 4 vCPUs (AMD EPYC).", "r²SCAN single point with band energies (5 atoms, 1,372 k-points, bands at 140 k-points): 9 s on 4 vCPUs (AMD EPYC).", "The learned potential PET-OMat, relaxations of the shaken end members, with the choice of their supercell (80 atoms): 45 s on 4 vCPUs (Intel Xeon).", "icet and the learned potential PET-OMat, search for a special quasirandom structure, and its relaxation to start DFT from (80 atoms): 52 s on 4 vCPUs (Intel Xeon).", "r²SCAN+U relaxation, unconverged, 2 runs (80 atoms, 48 k-points, spin-polarised, 6 steps): 27 to 33 min each on 16 vCPUs (AMD EPYC).", "r²SCAN+U relaxation (80 atoms, 48 k-points, spin-polarised, 6 steps): 13 min on 16 vCPUs (AMD EPYC).", "r²SCAN+U single point (80 atoms, 108 k-points, spin-polarised): 14 min on 16 vCPUs (AMD EPYC).", "r²SCAN+U single point (5 atoms, 12×12×12 k-mesh, spin-polarised): 7 s on 4 vCPUs (AMD EPYC).", "Together these used 25 vCPU-hours.", "Its runs, timed or not, include those on its pure end members."]}}